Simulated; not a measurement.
{"formula": "SnP2O7", "space_group": "P-1", "property": "surface energy and band edges", "of": {"face": "(0 0 1)", "termination": "O, with PO at 1.17 Å beneath it as cut"}, "method": {"name": "r²SCAN on a slab, with HSE06 for the band edges that are marked so", "program": "dft", "known_error": "In our tests on ten faces, ionisation energies were on average 0.4 eV off in HSE06 and 0.8 in r²SCAN, and up to 1.1 and 1.7 too low (MgO), and seven faces' affinities 0.3 and 0.4 eV off on average, and up to 0.9 and 1.2; the surface energy is untested."}, "notes": ["The band edges are the crystal's own, and leave out the face's states in the gap.", "The cut breaks 5.8 P–O (1.50 Å) bonds per nm², for the two new faces together.", "The slab is bare and stoichiometric. A learned potential (PET-OMat) chose its cut and starting positions, from which r²SCAN relaxed it, with its middle held. A reconstruction may have been missed.", "The values leave out spin–orbit coupling.", "The remaining notes are on the crystal's structure and ground state.", "The gap in r²SCAN is typically 20 to 30% too narrow, by our tests."], "caution": "Some of these results are doubtful; see the notes after them.", "structure": {"cell": {"a": 5.116, "b": 6.764, "c": 8.415, "alpha": 68.66, "beta": 88.81, "gamma": 88.8}, "sites": [["Sn", "2i", 0.2419, 0.2104, 0.2312], ["P", "2i", 0.2474, 0.1161, 0.6636], ["P", "2i", 0.2768, 0.4512, 0.8127], ["O", "2i", 0.0356, 0.9407, 0.2842], ["O", "2i", 0.0958, 0.6414, 0.7396], ["O", "2i", 0.1765, 0.2867, 0.9781], ["O", "2i", 0.2857, 0.344, 0.6733], ["O", "2i", 0.3099, 0.1494, 0.4804], ["O", "2i", 0.4372, 0.9623, 0.7866], ["O", "2i", 0.4439, 0.4843, 0.1746]], "relaxed_in": "r²SCAN", "starting_structure": "a calculated one from the Materials Project", "slab": {"atoms": 60, "thickness_A": 23.5, "surface_cell": {"a": 5.12, "b": 6.76, "gamma": 88.8}}}, "values": {"surface_energy_J_per_m2": 0.59, "ionisation_energy_eV": 8.66, "electron_affinity_eV": 3.59, "ionisation_energy_hse06_eV": 9.55, "electron_affinity_hse06_eV": 3.28, "gap_at_face_eV": 4.18, "filled_surface_states_above_valence_top_eV": 0.12, "empty_surface_states_below_conduction_bottom_eV": 0.78, "tensile_surface_stress_averaged_over_directions_N_per_m": 2.0, "outer_atoms_move_out_from_slab_middle_A": {"O": -0.62}}, "ground_state": {"method": "r²SCAN", "program": "dft", "energy_above_hull_meV_per_atom": 0, "magnetic_order": "none"}, "notes_on_the_results": {"notes": ["Relaxing forms new P–O bonds of 1.55 Å in place of severed ones.", "It moves O atoms by up to 1.9 Å, so the values are of a face that has rearranged, and may no longer end as it was cut."]}, "run_times": {"this_property": ["The learned potential PET-OMat, first guess at the structure, which DFT may not use (20 atoms): 10 s on 4 vCPUs (Intel Xeon).", "The learned potential PET-OMat, screening and relaxations of candidate slabs, 3 runs (at most 128 atoms): from 3.1 min (1 face) to 14 min (14 faces) on 16 vCPUs (AMD EPYC), summing to 21 min.", "r²SCAN relaxation in a fixed cell, 6 runs (cell with vacuum): from 24 s (40 atoms, 12 k-points, 6 steps) to 50 s (60 atoms, 4 k-points, 12 steps) on 16 vCPUs (AMD EPYC), summing to 3.4 min.", "r²SCAN single point, 9 runs: from 7 s (20 atoms, 63 k-points) to 39 s (100 atoms, 9 k-points, cell with vacuum) on 16 vCPUs (AMD EPYC), summing to 3.1 min.", "r²SCAN single point, 3 runs: from 12 s (20 atoms, 45 k-points) to 21 s (40 atoms, 6 k-points, cell with vacuum) on 4 vCPUs (AMD EPYC), summing to 47 s.", "r²SCAN single point with band energies, 3 runs (cell with vacuum): from 54 s (80 atoms, 9 k-points, bands at 20 k-points) to 2.2 min (100 atoms, 9 k-points, bands at 20 k-points) on 16 vCPUs (AMD EPYC), summing to 4.1 min.", "r²SCAN single point with band energies, 2 runs (20 atoms, 24 k-points, bands at 1 k-point): 10 s each on 4 vCPUs (AMD EPYC).", "HSE06 single point with band energies (20 atoms, 24 k-points, bands at 2 k-points): 17 s on 16 vCPUs (AMD EPYC).", "HSE06 single point, 3 runs (cell with vacuum): from 36 s (40 atoms, 6 k-points) to 80 s (60 atoms, 4 k-points) on 16 vCPUs (AMD EPYC), summing to 3.0 min.", "Together these used 9.4 vCPU-hours.", "These runs were for 3 cuts of its faces together."]}}